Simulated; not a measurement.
{"formula": "SnO2", "space_group": "P4_2/mnm", "property": "point defect", "of": {"defect": "F on O's site"}, "method": {"name": "r²SCAN supercell at one k-point, searched from several starting structures in PBEsol, corrected for its size, and set against HSE06's band edges, with the energies of the states that are stable or nearly so from a larger supercell of 144 atoms", "program": "VASP 6.6.1, with our DFT code for the band edges and the permittivity, and pydefect 0.10.1 for the correction", "known_error": "Twenty donors' levels were 0.15 eV from measured ones on average, but the seven deeper than 0.1 eV were 0.4 off and the worst 1.4; formation energies were 0.5 eV off for Schottky and Frenkel pairs, nearly all in halides, and a like calculation of neutral oxygen vacancies was 0.8 eV off; those tests had no larger supercell."}, "notes": ["Charges from +1 to −1 were calculated, in a supercell of 72 atoms whose images lie 9.5 Å apart. There, at one mean-value k-point, away from Γ, VASP relaxed eight defect structures with PBEsol, and then, with r²SCAN, the best at each charge that the defect held. A relaxation stops, often at its first step in the second functional, once it is predicted to gain under 4 meV more in the first or 8 meV in the second, and that gain is counted. One that runs out of steps may have up to 50 meV left. The size correction (after Kumagai and Oba) uses a static permittivity of 9.6 to 11.9 by axis.", "A DX centre isn't ruled out, since the search has missed that deep state of charge −1 in other such donors. Only the nearest neighbours are listed, so longer bonds may be left out. HSE06 often makes so wide a gap too narrow, by a few tenths of an eV or, in the widest, by over 2 eV, so levels may lie further from one edge or both than is given, and one just inside the true gap may be missed. The edges' error also passes into the formation energies of charged states, and of those with a shallow or localised carrier.", "The remaining notes are on the crystal's structure and ground state.", "The gap of an oxide of Zn, Cd, In or tetravalent Sn in r²SCAN is often half the real one."], "values": {"host_band_gap_eV": 2.84, "stable_charges": [1, 0], "transition_levels": [{"charges": "+1/0", "above_valence_band_eV": 2.81, "below_conduction_band_eV": 0.02, "kind": "shallow donor"}], "formation_energy_with_fermi_level_at_valence_band_top_eV": {"+1": -2.42, "0": 0.4}, "formation_energy_with_fermi_level_in_mid_gap_eV": -1.0, "growth_for_these_energies": {"favours_the_defect": "most", "chemical_potentials_from_elements_at_0_K_eV": {"F": -3.52, "O": -2.73}, "in_equilibrium_with": ["solid SnF₂ from the Materials Project"]}}, "structure": {"cell": {"a": 4.76, "c": 3.201}, "sites": [["Sn", "2a", 0, 0, 0], ["O", "4f", 0.3059, 0.3059, 0]], "relaxed_in": "r²SCAN", "starting_structure": "a measured one from the Crystallography Open Database"}, "ground_state": {"method": "r²SCAN", "program": "our DFT code", "energy_above_hull_meV_per_atom": 0, "magnetic_order": "none"}, "notes_on_the_results": {"notes": ["Aligned by the mean electrostatic potential, HSE06's valence-band top lies 0.90 eV below r²SCAN's, and its conduction-band bottom 0.15 eV above r²SCAN's, whose gap is 1.80 eV with the supercell's settings. These values leave out spin–orbit coupling, which hardly changes the ground state's gap. Unless it is said below, a deep level stays put while those edges move, so its depth changes by that edge's shift.", "With r²SCAN, VASP also relaxed the states that are stable or nearly so in a larger supercell, of 144 atoms whose images lie 13.5 Å apart, and corrected them likewise. That changed their energies by 0.00 eV at +1. The results include those changes, while the structures and any other state's energy are the first cell's. Counting from the valence-band top, the first cell alone gave (+1/0) shallow, about 0.025 eV from the conduction-band bottom by a hydrogen-like model.", "The level (+1/0) is shallow: no deeper state of its electron was found by a search that began in PBEsol, and a hydrogen-like model with a calculated band mass of 0.22 free-electron masses binds it by roughly 0.025 eV.", "At a charge of +1, it has 3 Sn at 2.19 Å and 1 O at 2.59 Å, where O had 3 Sn at 2.06 Å and 1 O at 2.61 Å.", "F₂ and O₂ are taken as no richer than at 1000 K and 1 bar, and all else is at 0 K. With the Fermi level less than 2.42 eV above the valence-band top its energy is below zero, so it would form until it had pushed the Fermi level back."]}, "run_times": {"this_property": ["Our DFT code, r²SCAN single point (6 atoms, 175 k-points): 2 s on 4 vCPUs (AMD EPYC).", "Our DFT code, HSE06 single point (6 atoms, 175 k-points): 9 s on 16 vCPUs (AMD EPYC).", "Our DFT code, r²SCAN single point with band energies (6 atoms, 250 k-points, bands at 4 k-points): 5 s on 4 vCPUs (AMD EPYC).", "Our DFT code, r²SCAN DFPT Γ-point phonons, permittivity and Born charges with their ground state (6 atoms, 192 k-points, further k-points of its own for the field's response): 4 s on one H100 GPU.", "pydefect, finite-size charge corrections, 8 runs: 2 s each on 4 vCPUs, summing to 16 s.", "Its runs, timed or not, include those on the perfect crystal, and any on an element, but not those behind its hull of competing phases."]}}